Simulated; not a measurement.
{"formula": "NiAs2O6", "space_group": "P-31m", "property": "surface energy and band edges", "of": {"face": "(1 0 -1 2)", "termination": "O, with As at 0.23 Å beneath it as cut"}, "method": {"name": "r²SCAN+U (U = 2.4 eV on Ni) on a slab, with HSE06 for the band edges that are marked so", "program": "dft", "known_error": "Magnets with a gap are untested, and on ten faces of other crystals ionisation energies were on average 0.8 eV too low in r²SCAN and 0.4 eV off in HSE06, and up to 1.7 and 1.1 too low. No slab in those tests had a U."}, "notes": ["The slab was started in the crystal's magnetic order, and no other was tried at the face.", "The band edges are the crystal's own, and leave out the face's states in the gap.", "The moments are sizes, for each element's outermost atoms, however deep those lie. Each is within a sphere whose radius is about 0.4 of its atom's shortest bond, so a change in that bond at the face changes the value by that alone.", "The cut parts a slightly buckled plane of atoms, and a face that ends in the whole plane can have very different values.", "The cut breaks 8.9 As–O (1.83 Å) and 8.9 Ni–O (2.11 Å) bonds per nm², for the two new faces together.", "With a U, the d or f electrons at a face may have several states, and no other was sought.", "The slab is bare and stoichiometric. A learned potential (PET-OMat) chose its cut and starting positions, from which r²SCAN+U relaxed it, with its middle held. A reconstruction may have been missed.", "The remaining notes are on the crystal's structure and ground state.", "In our tests on oxides of divalent Mn or Ni, the gap in r²SCAN with a U was mostly too narrow, by up to 1.8 eV.", "r²SCAN+U can choose the wrong magnetic order, or give one to a crystal that really has none."], "values": {"surface_energy_J_per_m2": 0.92, "ionisation_energy_eV": 8.25, "electron_affinity_eV": 4.84, "ionisation_energy_hse06_eV": 9.1, "electron_affinity_hse06_eV": 4.45, "gap_at_face_eV": 2.73, "filled_surface_states_above_valence_top_eV": 0.68, "tensile_surface_stress_averaged_over_directions_N_per_m": 1.4, "outer_atoms_move_out_from_slab_middle_A": {"O": 0.1}, "moment_within_spheres_of_topmost_atoms_μB": {"Ni": 1.69}, "their_moment_within_spheres_in_the_crystal_μB": {"Ni": 1.75}}, "structure": {"cell": {"a": 4.774, "c": 4.449}, "sites": [["Ni", "1a", 0, 0, 0], ["As", "2d", "1/3", "2/3", 0.5], ["O", "6k", 0.3621, 0, 0.2737]], "relaxed_in": "r²SCAN+U (U = 2.4 eV on Ni)", "starting_structure": "a calculated one from the Materials Project", "slab": {"atoms": 162, "thickness_A": 17.6, "surface_cell": {"a": 4.77, "b": 18.78, "gamma": 90.0}}}, "ground_state": {"method": "r²SCAN+U", "program": "dft", "energy_above_hull_meV_per_atom": 0, "magnetic_order": "antiferromagnetic"}, "run_times": {"this_property": ["The learned potential PET-OMat, first guess at the structure, which DFT may not use (18 atoms): 7 s on 4 vCPUs (Intel Xeon).", "The learned potential PET-OMat, screening and relaxations of candidate slabs, 4 runs: from 1.7 min (at most 96 atoms, 1 face) to 6.8 min (at most 96 atoms, 7 faces) on 16 vCPUs, summing to 17 min.", "r²SCAN+U relaxation in a fixed cell, 6 runs (spin-polarised, cell with vacuum): from 76 s (72 atoms, 8 k-points, 5 steps) to 3.0 min (162 atoms, 4 k-points, 5 steps) on 16 vCPUs, summing to 13 min.", "r²SCAN+U single point, 11 runs (spin-polarised): from 12 s (36 atoms, 45 k-points) to 3.8 min (162 atoms, 10 k-points, cell with vacuum) on 16 vCPUs, summing to 15 min.", "r²SCAN+U single point (18 atoms, 80 k-points, spin-polarised): 23 s on 4 vCPUs (AMD EPYC).", "r²SCAN+U single point with band energies, 3 runs (spin-polarised, cell with vacuum): from 3.2 min (108 atoms, 15 k-points, bands at 22 k-points) to 7.1 min (162 atoms, 10 k-points, bands at 14 k-points) on 16 vCPUs (AMD EPYC), summing to 14 min.", "r²SCAN+U single point with band energies, 2 runs (18 atoms, 48 k-points, bands at 1 k-point, spin-polarised): 8 s each on 4 vCPUs (AMD EPYC).", "HSE06 single point with band energies (18 atoms, 48 k-points, bands at 2 k-points, spin-polarised): 41 s on 16 vCPUs (AMD EPYC).", "HSE06 single point (108 atoms, 3 k-points, spin-polarised, cell with vacuum): 1.9 h on 32 vCPUs (AMD EPYC).", "HSE06 single point (72 atoms, 3 k-points, spin-polarised, cell with vacuum): 43 min on 16 vCPUs (AMD EPYC).", "HSE06 single point, unfinished (72 atoms, 6 k-points, spin-polarised, cell with vacuum): 5.0 h on 16 vCPUs (AMD EPYC).", "Together these used 167 vCPU-hours.", "These runs were for 3 cuts of its faces together."]}}